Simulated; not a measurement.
{"property": "capture of carriers at a defect's level", "host": "zinc-blende GaAs", "formula": "GaAs", "space_group": "F-43m", "defect": "O on a site of As next to S on a site of As", "symbol": "O_As–S_As", "level": "(+2/+1)", "series": ["Capture at the levels of O_As–S_As in zinc-blende GaAs", "Capture at the (+2/+1) level of O_As in zinc-blende GaAs, alone and with a neighbouring defect", "Capture at the (+2/+1) level of S_As in zinc-blende GaAs, alone and with a neighbouring defect"], "method": "Every value is calculated by DFT, and not measured, in our plane-wave PAW DFT code. Each is under its method's name: the screened hybrid HSE06; DD-r²SCAN, which is r²SCAN with a share of 1/ε∞ = 0.086 of unscreened exact exchange; the middle-range hybrid HISS; or plain r²SCAN, whose gap is too narrow. The cell has 216 sites, on r²SCAN's lattice, with one mean-value k-point and smooth cutoffs centred on 510 eV (HSE06 and HISS) and 540 eV (DD-r²SCAN and r²SCAN). The defect's runs and the band edges take large frozen cores for As. Each charge's start came from a search of many sites, shapes and spins in r²SCAN and HSE06, on an earlier build. HSE06 relaxed those starts. To find two states that a downhill path joins, one charge's structure is then given the other charge and relaxed. Each method relaxed both states at those spins, and followed each along the line through the minima, with closed shells kept unpolarised. Lower electronic states were searched for at both minima's structures, and not at the other points. The points take a looser SCF tolerance than the default, which moved a test's energy by under 0.2 meV. Where the carrier leaves its orbital on the defect, the difference of the two curves is extended as a straight line. Levels have Kumagai and Oba's correction (Phys. Rev. B 89, 195205), and count from that method's own band edges. The ions beyond the cell are added, as a second vibration that a point charge displaces, to the relaxation energies, Huang–Rhys factors, light, barriers and cross-sections. Cross-sections follow Alkauskas, Yan and Van de Walle (Phys. Rev. B 90, 075202), on each method's anharmonic curves. All take HSE06's electron–phonon coupling with the bands within 26 meV of the edge, uncorrected for the cell's charge, and a point charge's Sommerfeld factor at HSE06's harmonic mean mass. That analysis is by our own code. There is no spin–orbit coupling, dispersion term, vibrational entropy or narrowing of the gap by vibrations.", "lab_check": {"result": "This kind missed most of the marks that were set before it was compared with measurements. Only its levels passed. The figures are HSE06's, mostly for Si, Ge and GaN, and no gate oxide or silicon nitride was checked.", "levels": "Passed in HSE06 and DD-r²SCAN, and missed in the other two. 55 of 57 were found, and missed by 0.13 eV on average (10% of the gap), and by up to 0.67. DD-r²SCAN's missed by 0.13, HISS's by 0.18 and r²SCAN's by 0.28. Differences within a host missed by 0.14 eV, which is 90% of their mean size, though those over 0.2 eV had the right sign in 93% of pairs. The only three in oxides (Ga₂O₃ and ZnO) were all about 0.4 eV too shallow (34 to 71% of their depth). HSE06's gaps of GaN and AlN are 8% too narrow, and the other hybrids' 5 to 16% too wide. Oxides' gaps may be further off.", "relaxation_energies": "Missed. 20 were too large by 0.17 eV on average (53% of the measured mean), as an offset and not a factor, and the other hybrids' were larger still. In GaN about 0.07 eV of that comes from how the measured ones are defined. Changes within a host were good to 28%, and those over 0.1 eV had the right sign in 96% of pairs. Ten phonon energies were 37% too low, largely as they leave out the ions beyond the cell.", "light": "Missed. All 16 energies were too low, by 0.45 eV on average (17%; DD-r²SCAN's missed by 12% and HISS's by 11%) and by up to 1.3 in ZnO, though changes over 0.2 eV within a host all had the right sign. Ten widths in GaN were within 11% on average, but their order was unreliable.", "cross_sections": "Missed badly. 30 of 44 got a value. The 16 that release under three times their relaxation energy were off by a median factor of 10, and by up to 10⁵. The other 14 were off by a median factor of about 6,000, and by up to 10¹⁰ or more, nearly all too low, as were all 7 at attractive centres.", "barriers": "Missed. The cross-sections' own had a value for only 11, which missed by 0.02 eV on average, or as much as their size. Of the 16 classical barriers on the curves, 8 were under 0.1 eV, and the rest were 0.12 to 2.3 eV. So a high barrier or a small cross-section here doesn't show that the real capture is slow."}, "known_error": "A random sample, of 69 levels of 25 defects, was repeated in HSE06 in a cell about twice as large, at one k-point. In gaps over 2 eV the levels moved by 0.3% of the gap on average, the relaxation energies by 1.5% of their mean and the barriers by 5% of theirs. In narrower gaps those were 1.3%, 7% and 27%, the last mostly in a few cases. Cross-sections typically moved under twofold, but at worst by over 10⁵ (in Ge). By the later, fuller set of those repeats, about one in nine distances between the minima, and one in seven Huang–Rhys factors, moved by 10% or more. Searching 26 crossings in all coordinates changed their barriers by about 20% of their mean, and lowered 5 by over 0.1 eV. In a small cell, VASP's HSE06 repeated 172 sums of the two relaxation energies to 0.3% of their mean in the wider gaps, and to 0.5% in the narrower. In one more it ended in another electronic state, and was 55% higher. A barrier that rests on an extended curve is rough. Searching 61 defects again, with three times the random moves, found a lower state at 7 of their 183 stable charges (4%).", "definitions": "Q is the mass-weighted distance along the straight line from the higher charge's minimum (x = 0) to the lower's (x = 1). A charge's relaxation energy is its energy at the other's structure above its own minimum. Its phonon energy is from the cell's curvature along Q about that minimum, and its Huang–Rhys factor counts the phonons in its relaxation. A barrier on the curves is the least classical energy at which the two states meet, with the carrier at its band's edge. Tunnelling or a crossing off the line can make a real activation energy far lower, and a repulsive centre's field adds to it. Marcus's is (released − λ)²/4λ, for the mean relaxation energy λ, where the two are within twofold. A capture is inverted if it releases more than the final charge's relaxation energy. Light's energies are vertical ones, between the level and that band's edge. They're given where they lie in the gap and both charges keep the carrier on the defect, and don't show that it glows. A width is at half height, for a Gaussian. It takes one vibration along the line for all those in the cell, and so is narrower than they would give wherever soft and stiff ones both take part. A cross-section is for direct capture by many phonons alone, into one final structure, and is the coefficient over √(3kT/m), with the density-of-states mass. It leaves out capture through excited or hydrogen-like states, other vibrations, Auger capture and light, so a real one can be far larger. The carrier is taken to be in its band, though many oxides trap holes by themselves. A host's atom between the sites, with an empty site beside it, has sometimes just swung aside by about 1 Å, with its bonds whole. A small v is a vacancy.", "notes_with_values_in_HSE06_unless_they_name_another_method": ["Some of these results are doubtful; see the notes after them."], "band_gap_eV": {"HSE06": 1.35, "DD-r²SCAN": 1.35, "HISS": 1.72, "r²SCAN": 0.96}, "level_above_valence_band_eV": {"HSE06": 0.85, "DD-r²SCAN": 0.79, "HISS": 1.06, "r²SCAN": 0.57}, "distance_between_the_minima_u½Å": {"HSE06": 4.6, "DD-r²SCAN": 4.48, "HISS": 4.46, "r²SCAN": 4.35}, "longest_move_of_an_atom_Å": {"HSE06": 0.51, "DD-r²SCAN": 0.5, "HISS": 0.5, "r²SCAN": 0.48}, "part_of_each_relaxation_energy_from_ions_beyond_the_cell_eV": 0.01, "states": [{"charge": 2, "net_spin_μB": 0, "structure_in_HSE06": "One O lies 0.56 Å from a 4-fold site of As, with 3 Ga at 1.95 to 2.03 Å. One S lies on a 4-fold site of As, with 4 Ga at 2.46 to 2.51 Å. Those two atoms are 3.51 Å apart.", "relaxation_energy_eV": {"HSE06": 0.46, "DD-r²SCAN": 0.46, "HISS": 0.53, "r²SCAN": 0.4}, "phonon_energy_meV": {"HSE06": 14, "DD-r²SCAN": 14, "HISS": 15, "r²SCAN": 13}, "Huang_Rhys_factor": {"HSE06": 33.0, "DD-r²SCAN": 32.0, "HISS": 35.0, "r²SCAN": 29.0}}, {"charge": 1, "net_spin_μB": 1, "structure_in_HSE06": "One O lies 0.68 Å from a 4-fold site of As, with 3 Ga at 1.94 to 2.02 Å. One S lies on a 4-fold site of As, with 4 Ga at 2.46 to 2.51 Å. Those two atoms are 3.44 Å apart.", "relaxation_energy_eV": {"HSE06": 0.28, "DD-r²SCAN": 0.3, "HISS": 0.34, "r²SCAN": 0.26}, "phonon_energy_meV": {"HSE06": 13, "DD-r²SCAN": 14, "HISS": 15, "r²SCAN": 13}, "Huang_Rhys_factor": {"HSE06": 21.0, "DD-r²SCAN": 21.0, "HISS": 22.0, "r²SCAN": 19.0}}], "electron_capture": {"reaction": "O_As–S_As(+2) + e⁻ → O_As–S_As(+1)", "centre": "attractive", "energy_released_eV": {"HSE06": 0.5, "DD-r²SCAN": 0.55, "HISS": 0.66, "r²SCAN": 0.38}, "barrier_on_the_curves_eV": {"HSE06": "not found, as the level stops moving", "DD-r²SCAN": "not found, as the level stops moving", "HISS": "not found, as the level stops moving", "r²SCAN": 0.08}, "Marcus's_barrier_eV": {"HSE06": 0.01, "DD-r²SCAN": 0.02, "HISS": 0.03, "r²SCAN": 0.0}, "emitted_light_eV": {"HSE06": 0.22, "DD-r²SCAN": 0.25, "HISS": 0.33, "r²SCAN": 0.13}, "its_width_at_0_K_eV": {"HSE06": 0.09, "DD-r²SCAN": 0.1, "HISS": 0.1, "r²SCAN": 0.09}, "absorbed_light_that_frees_the_carrier_eV": {"HSE06": 0.96, "DD-r²SCAN": 1.01, "HISS": 1.19, "r²SCAN": 0.78}, "doubts_on_the_cross_section": "An attractive centre often captures much faster through its hydrogen-like states.", "direct_multiphonon_cross_section_at_300_K_cm²": {"r²SCAN": 4.4e-13}, "in_HSE06": {"coupling_eV_per_u½Å": 0.065, "coupling_taken_at": "O_As–S_As(+1)", "Sommerfeld_factor_at_300_K": 5.9}}, "hole_capture": {"reaction": "O_As–S_As(+1) + h⁺ → O_As–S_As(+2)", "centre": "repulsive", "energy_released_eV": {"HSE06": 0.85, "DD-r²SCAN": 0.79, "HISS": 1.06, "r²SCAN": 0.57}, "barrier_rests_on_an_extended_curve_in": "HSE06, DD-r²SCAN and r²SCAN", "barrier_on_the_curves_eV": {"HSE06": 0.09, "DD-r²SCAN": 0.07, "HISS": 0.17, "r²SCAN": 0.02}, "Marcus's_barrier_eV": {"HSE06": 0.16, "DD-r²SCAN": 0.11, "HISS": 0.23, "r²SCAN": 0.05}, "emitted_light_eV": {"HSE06": 0.39, "DD-r²SCAN": 0.33, "HISS": 0.53, "r²SCAN": 0.18}, "its_width_at_0_K_eV": {"HSE06": 0.19, "DD-r²SCAN": 0.19, "HISS": 0.21}, "absorbed_light_that_frees_the_carrier_eV": {"HSE06": 1.13, "DD-r²SCAN": 1.1, "HISS": 1.4, "r²SCAN": 0.83}, "direct_multiphonon_cross_section_at_300_K_cm²": {"HSE06": 4.3e-17, "DD-r²SCAN": 7.1e-17, "HISS": 5.1e-18, "r²SCAN": 1.6e-16}, "its_range_among_the_hybrids_in_decades": 1.1, "in_HSE06": {"coupling_eV_per_u½Å": 0.019, "coupling_taken_at": "O_As–S_As(+1)", "Sommerfeld_factor_at_300_K": 0.13, "coefficient_at_300_K_cm³_per_s": 6.5e-10, "cross_section_cm²": {"150 K": 2.6e-18, "450 K": 1.2e-16}, "its_activation_energy_near_300_K_eV": 0.08}}, "agreement_between_methods": {"the_level_lies": {"in the gap's upper half": "HSE06, DD-r²SCAN, HISS and r²SCAN"}, "the_electron's_capture_is": {"inverted": "HSE06, DD-r²SCAN, HISS and r²SCAN"}, "the_hole's_capture_is": {"inverted": "HSE06, DD-r²SCAN, HISS and r²SCAN"}, "range_of_λ_among_the_hybrids_as_percent_of_its_mean": 16}, "atoms_in_HSE06": {"orbital_that_takes_the_carrier": "By Löwdin's projections at x = 0.4 and one k-point, which can make like atoms differ, it has 31% on Ga7 (mostly p), 6% on Ga2 (mostly p), 6% on Ga3 (mostly p) and 5% on Ga1 (mostly p), and 16% on the half of the atoms that is furthest from the defect.", "bonds_and_near_distances_that_change_most_Å_from_+2_to_+1": ["Ga7–As1 2.393 → 2.456", "Ga7–As2 2.393 → 2.456", "Ga7–As3 2.391 → 2.452", "As3–Ga10 2.484 → 2.452", "As1–Ga8 2.487 → 2.456", "As2–Ga9 2.487 → 2.456"], "columns": "atom | place at x = 0, in Å from the defect's middle | move to x = 1, in Å | moments at x = 0 and 1, in μB | Bader charges likewise", "nearest_atoms": ["O1 | -1.24 1.24 -0.12 | 0.07 -0.07 -0.06 | 0.00 0.06 | -1.31 -1.33", "S1 | 1.24 -1.24 0.12 | 0.01 -0.01 0.01 | 0.00 0.00 | -0.99 -0.99", "Ga1 | -0.30 0.30 1.31 | -0.01 0.01 0.01 | 0.00 0.03 | 1.18 1.17", "Ga2 | -2.72 0.27 -1.13 | -0.01 0.01 0.02 | 0.00 0.04 | 1.06 1.05", "Ga3 | -0.27 2.72 -1.13 | -0.01 0.01 0.02 | 0.00 0.04 | 1.06 1.05", "Ga4 | 2.71 0.15 -1.28 | -0.01 0.00 0.00 | 0.00 0.00 | 0.90 0.90", "Ga5 | -0.15 -2.71 -1.28 | 0.00 0.01 0.00 | 0.00 0.00 | 0.90 0.90", "Ga6 | 2.68 -2.68 1.59 | -0.01 0.01 -0.01 | 0.00 0.00 | 0.90 0.90", "Ga7 | -3.30 3.30 1.87 | 0.29 -0.29 -0.30 | 0.00 0.35 | 0.78 0.60", "As1 | -4.46 1.56 3.04 | 0.03 0.05 -0.03 | 0.00 0.06 | -0.81 -0.81", "As2 | -1.57 4.46 3.04 | -0.05 -0.03 -0.03 | 0.00 0.06 | -0.81 -0.81", "As3 | -4.47 4.47 0.14 | 0.03 -0.03 0.05 | 0.00 0.06 | -0.81 -0.81", "Ga8 | -5.88 3.03 4.46 | 0.03 -0.01 -0.03 | 0.00 0.02 | 0.81 0.81", "Ga9 | -3.03 5.88 4.46 | 0.01 -0.03 -0.03 | 0.00 0.02 | 0.81 0.81", "Ga10 | -5.88 5.88 1.61 | 0.03 -0.03 -0.01 | 0.00 0.02 | 0.81 0.82"]}, "curves_in_HSE06": {"columns": "x | Q in u½Å | the cell's energy in eV above its own minimum, of O_As–S_As(+2) | of O_As–S_As(+1). Brackets mark a point that the curve leaves out, as one charge's electrons are changing their state there or before it, and a dash one that wasn't obtained.", "points": ["-2.25 | -10.37 | 2.556 | –", "-1.67 | -7.67 | 1.400 | –", "-1.11 | -5.11 | 0.610 | (0.909)", "-0.55 | -2.53 | 0.146 | 0.526", "0.00 | 0.00 | 0.000 | 0.265", "0.20 | 0.92 | 0.019 | 0.192", "0.40 | 1.84 | 0.074 | 0.123", "0.60 | 2.76 | 0.164 | 0.061", "0.80 | 3.68 | 0.289 | 0.017", "1.00 | 4.60 | 0.447 | 0.000", "1.59 | 7.30 | (1.085) | 0.170", "2.09 | 9.62 | (1.782) | 0.604", "2.66 | 12.23 | (2.617) | 1.374", "3.24 | 14.93 | – | 2.362"]}, "host_crystal": {"primitive_cell_Å": ["2.8340 -2.8341 0.0000", "-2.8340 0.0000 -2.8340", "2.8340 2.8341 0.0000"], "supercell_matrix": [[3, 6, 3], [3, 0, 3], [3, 0, -3]], "nearest_image_Å": 17, "means_over_directions_in_r²SCAN": {"optical_permittivity": 11.67, "static_permittivity": 13.6, "mean_longitudinal_optical_phonon_meV": 36}, "masses_of_one_band_and_valley_in_HSE06": {"electron": {"density_of_states": 0.061, "harmonic_mean": 0.061}, "hole": {"density_of_states": 0.58, "harmonic_mean": 0.13}}}, "notes_on_the_results": {"notes_with_values_in_HSE06_unless_they_name_another_method": ["This O_As–S_As(+1) lies 0.09 eV above the lowest that was found at that charge, though at one k-point that may only reflect how it's turned. The level between the two charges' lowest states is at 0.76 eV from the valence band's edge.", "O_As–S_As(+1) is never the lowest charge (a negative U), by at least 0.31 eV: +2 and 0 are equal at 0.45 eV from the valence band's edge.", "In the search for starts this pair at +2 lay above its separated parts at every Fermi level, so there it isn't bound, and would last only while they can't move.", "In HSE06, DD-r²SCAN and HISS the level stops moving along the line before it reaches the conduction band. An excited state, which an extended curve may follow, or other motions could still take it there, so this doesn't show that electrons are captured slowly.", "In this host bonds that should be equal can come out slightly unequal. "]}, "run_times": ["HSE06 relaxation and search for lower electronic states in our DFT code, 3 runs (216 atoms): 49 to 73 s each on one H100.", "HSE06 in our DFT code: both charges' relaxations, the points of both curves, and the searches for lower electronic states (216 atoms): 511 s on one H100.", "HSE06 relaxation of the perfect supercell, and band edges in the primitive cell, in our DFT code (216 atoms): 16 s on one H100.", "HSE06 electron–phonon couplings with the band edges in our DFT code (216 atoms): 573 s on one H100.", "DD-r²SCAN in our DFT code: both charges' relaxations, the points of both curves, and the searches for lower electronic states (216 atoms): 575 s on one H100.", "DD-r²SCAN relaxation of the perfect supercell, and band edges in the primitive cell, in our DFT code (216 atoms): 33 s on one H100.", "HISS in our DFT code: both charges' relaxations, the points of both curves, and the searches for lower electronic states (216 atoms): 555 s on one H100.", "HISS relaxation of the perfect supercell, and band edges in the primitive cell, in our DFT code (216 atoms): 32 s on one H100.", "r²SCAN in our DFT code: both charges' relaxations, the points of both curves, and the searches for lower electronic states (216 atoms): 3,599 s on 32 vCPUs (Intel Xeon 6975P-C).", "r²SCAN relaxation of the perfect supercell, and band edges in the primitive cell, in our DFT code (216 atoms): 182 s on 32 vCPUs (Intel Xeon)."]}